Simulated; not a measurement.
{"formula": "MnRuRhSb", "space_group": "F-43m", "property": "Mössbauer parameters", "of": {"nucleus": "99Ru"}, "method": {"name": "r²SCAN", "program": "dft", "known_error": "In our tests its isomer shifts missed 11 measured ones by 0.06 mm/s on average, of a range of 1.9."}, "notes": ["The parameters are for atoms at rest. Velocities are for the γ ray of 89.4 keV.", "The hyperfine field rests on the calculated magnetic order, leaves out its orbital and dipolar parts, which can be as large, and isn't given as a value. In our tests on two oxides, with parallel spins, it was 0.9 and 2.9 times the measured one.", "The isomer shift is against Ru metal, from the density at the nucleus by a straight line that is fitted to the measured shifts of 11 sites. Four of those are complex ions, which we calculated in salts of our own choice.", "The values leave out spin–orbit coupling.", "The remaining notes are on the crystal's structure and ground state.", "r²SCAN can give a metal moments that are too large, or that the real one lacks, and can choose the wrong order."], "values": {"sites": {"Ru": {"isomer_shift_mm_per_s": -0.68, "quadrupole_coupling_mm_per_s": 0, "contact_hyperfine_field_T": null}}}, "structure": {"cell": {"a": 6.238}, "sites": [["Mn", "4a", 0, 0, 0], ["Ru", "4c", 0.25, 0.25, 0.25], ["Rh", "4d", 0.75, 0.75, 0.75], ["Sb", "4b", 0.5, 0.5, 0.5]], "relaxed_in": "r²SCAN", "starting_structure": "a calculated one from the Alexandria database"}, "ground_state": {"method": "r²SCAN", "program": "dft", "energy_above_hull_meV_per_atom": 16, "magnetic_order": "ferromagnetic"}, "notes_on_the_results": {"notes": ["At Ru the calculation gives a contact hyperfine field of −16.7 T, counted as positive along the crystal's net spin moment.", "By Löwdin's projections, Ru's d orbitals hold 7.72 electrons. These counts move charge from anions to cations, so they compare only between sites with like neighbours, and to about 0.03 electron."]}, "run_times": {"this_property": ["r²SCAN single point with electric field gradients (4 atoms, 25×25×25 k-mesh, spin-polarised): 45 s on 16 vCPUs (AMD EPYC).", "r²SCAN single point with electric field gradients (4 atoms, 19×19×19 k-mesh, spin-polarised): 79 s on 4 vCPUs (AMD EPYC).", "r²SCAN single point (4 atoms, 15×15×15 k-mesh, spin-polarised): 50 s on 4 vCPUs (AMD EPYC).", "Together these used 21 vCPU-minutes."]}}